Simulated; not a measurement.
{"formula": "BeO", "space_group": "P6_3mc", "property": "the elastic constants, and the bulk, shear and Young's moduli", "method": {"name": "small strains, starting from the crystal as relaxed in revPBE+D3", "program": "our DFT code", "run_in": "revPBE+D3", "as_run": ["Our DFT code strained the relaxed crystal, in revPBE+D3."], "in_general": "The cell is strained slightly along each independent direction, its atoms are relaxed, and the elastic constants are read from the stresses, in the ground state's own method and magnetic order. The moduli are Hill's means for a dense polycrystal at 0 K. They say how a perfect crystal gives at first, and nothing of when it yields or breaks. Our DFT code, VASP or ABINIT gives the forces and stresses, and our own scripts fit the constants to them. Outside our DFT code they also relax the atoms, and they correct VASP's stress for its cutoff."}, "notes": ["Our DFT code strained the relaxed crystal, in revPBE+D3."], "values": {"bulk_modulus_in_GPa": 218, "shear_modulus_in_GPa": 159, "Young's_modulus_in_GPa": 384}, "structure": {"cell": {"a": 2.685, "c": 4.361}, "sites": [["Be", "2b", "1/3", "2/3", 0], ["O", "2b", "1/3", "2/3", 0.3776]], "relaxed_in": "revPBE+D3", "starting_structure": "a measured one from the Crystallography Open Database"}, "notes_on_the_results": {"notes": ["Elastic constants in GPa (atoms relaxed under strains of about 1%, x along a and y in the plane of a and b): C₁₁ = 446, C₁₂ = 125, C₁₃ = 84.5, C₃₃ = 485, C₄₄ = 141.", "A polycrystal, by Hill's mean: bulk modulus 218 GPa, shear modulus 159 GPa, Young's modulus 384 GPa, Poisson's ratio 0.21."]}, "run_times": {"this_calculation": ["Our DFT code, revPBE+D3 relaxation in a fixed cell for the elastic constants, 4 runs (4 atoms, 847 k-points): from 2 s (3 steps) to 6 s (4 steps) on 4 vCPUs (Intel Xeon), summing to 17 s."]}}